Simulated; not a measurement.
{"formula": "BaCuSi2As3", "space_group": "Pnma", "property": "Bader charges", "method": {"name": "r²SCAN, with Bader's analysis of the density", "program": "our DFT code", "known_error": "In our tests on over 100 crystals, our DFT code's and VASP's mean charges of an element differed by 0.01 e in the median, and by about 0.3 e at most, in perchlorates, where our DFT code's match a calculation with all the electrons."}, "notes": ["A Bader charge is not an oxidation state: in a salt it's usually smaller, and in an alloy it also counts how the atoms share the space.", "Our own script averages the atoms' charges, and gives any maximum of the density on a bond between two like atoms of a non-metal or metalloid to those atoms."], "structure": {"cell": {"a": 13.529, "b": 10.498, "c": 4.562}, "sites": [["Ba", "4c", 0.247, 0.25, 0.0009], ["Cu", "4c", 0.0378, 0.25, 0.5584], ["Si", "8d", 0.0151, 0.5604, 0.7886], ["As", "4c", 0.4275, 0.25, 0.5129], ["As", "8d", 0.1325, 0.0513, 0.4984]], "relaxed_in": "r²SCAN", "starting_structure": "a calculated one from the Open Quantum Materials Database"}, "values": {"mean_charges_e": {"Ba": 1.42, "Cu": 0.13, "Si": 0.86, "As": -1.09}, "mean_basin_volumes_Å3": {"Ba": 27.7, "Cu": 15.0, "Si": 13.8, "As": 30.5}}, "ground_state": {"method": "r²SCAN", "program": "our DFT code", "energy_above_hull_meV_per_atom": 2, "magnetic_order": "none"}, "notes_on_the_results": {"notes": ["The remaining notes are on the crystal's structure and ground state.", "At its size, the gap in r²SCAN is typically 20 to 40% too narrow, by our tests, and can be under half the real one."]}, "run_times": {"this_property": ["Our DFT code, r²SCAN single point with Bader charges (28 atoms, 72 k-points): 28 s on 16 vCPUs (Intel Xeon)."]}}